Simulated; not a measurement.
{"formula": "Cs2RbZnF6", "space_group": "Fm-3m", "property": "electric field gradients and quadrupole couplings", "method": {"name": "r²SCAN", "program": "dft", "known_error": "In our tests on 74 crystals, none a known magnet or with a U, 83 quadrupole couplings lay typically 10% from the measured ones, but small ones can be far off, and in four salts with nearly degenerate d orbitals Fe's Mössbauer splittings were mostly 1.6 to 3 times too large."}, "notes": ["The gradients are for atoms at rest. Vzz is the tensor's principal value of largest size.", "The gradients are those of the magnetic state, whose order, uneven filling of the orbitals or slight distortion can give a site a gradient or an asymmetry that the structure's symmetry forbids. Where it makes a site's atoms differ, the largest is given.", "The remaining notes are on the crystal's structure and ground state.", "Without a U, r²SCAN can turn an insulating oxide or halide with moments into a metal.", "r²SCAN can give a metal moments that are too large, or that the real one lacks, and can choose the wrong order."], "caution": "The crystal's structure or ground state is in some doubt; see the notes after the results.", "values": {"sites": {"Cs": {"Vzz_1e21_V_per_m2": 0.0}, "Rb": {"Vzz_1e21_V_per_m2": 0.0}, "Zn": {"Vzz_1e21_V_per_m2": 0.0}, "F": {"Vzz_1e21_V_per_m2": 11.8, "asymmetry": 0.0, "Vzz_axis": "along ⟨100⟩ (towards a neighbouring Zn)"}}}, "structure": {"cell": {"a": 9.166}, "sites": [["Cs", "8c", 0.25, 0.25, 0.25], ["Rb", "4a", 0, 0, 0], ["Zn", "4b", 0.5, 0.5, 0.5], ["F", "24e", 0.2879, 0, 0]], "relaxed_in": "r²SCAN", "starting_structure": "a calculated one from the Alexandria database"}, "ground_state": {"method": "r²SCAN", "program": "dft", "energy_above_hull_meV_per_atom": 0, "magnetic_order": "ferromagnetic", "kind_of_order_is_decided_in_this_method": false}, "notes_on_the_results": {"notes": ["Among the atoms of F, Vzz lies along 3 different directions.", "By Löwdin's projections, F's p orbital along the axis of Vzz holds 1.78 electrons, and the two across it 1.93 each on average. These counts move charge from anions to cations, so they compare only between sites with like neighbours, and to about 0.03 electron. In our tests an imbalance of under 0.2 electron followed the gradient poorly.", "The remaining notes are on the crystal's structure and ground state.", "The magnetic order is undecided, since the lowest states are too close to rank with confidence.", "The Zn ions lie on a symmetry axis and, by a rough count from the net moment, may have their d level partly filled. Uniform strains that split it led to no clearly lower state, but no run started from a Jahn–Teller distortion that alternates from ion to ion. So r²SCAN could have missed a gap that needs such a distortion, or an order of the orbitals or charges."]}, "run_times": {"this_property": ["r²SCAN single point with electric field gradients, 2 runs (10 atoms, spin-polarised): 10 s (1,024 k-points) and 35 s (13×13×13 k-mesh) on 16 vCPUs.", "r²SCAN single point (10 atoms, 8×8×8 k-mesh, spin-polarised): 48 s on 4 vCPUs (Intel Xeon).", "Together these used 15 vCPU-minutes."]}}